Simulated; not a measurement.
{"formula": "Ba2Au6InAl", "space_group": "C2/m", "property": "plasma frequency and Fermi velocity", "method": {"name": "r²SCAN", "program": "The DFT code and BoltzTraP2 26.3.1", "known_error": "In our tests on 28 metals, its plasma frequencies missed the measured ones by 13% in the median and were mostly too high, most of all in the magnets Fe and FeSn, at 1.7 and 2.6 times the measured."}, "notes": ["BoltzTraP2 interpolated the bands from 1656 irreducible k-points. The sums over the Fermi surface are at 300 K, without spin–orbit coupling. The plasma frequency is Drude's, unscreened. All electrons are taken to have one mean free path λ, which isn't calculated. Correlations that make electrons heavier are left out."], "caution": "The crystal's structure or ground state is in some doubt; see the notes after the results.", "values": {"plasma_frequency_eV": 3.5, "rms_fermi_velocity_1e5_m_per_s": 5.79, "resistivity_times_mean_free_path_1e-16_ohm_m2": 24.7, "lowest_plasma_frequency_eV": 3.01, "highest_plasma_frequency_eV": 3.75, "resistivity_times_mean_free_path_along_best_axis_1e-16_ohm_m2": 22.0, "resistivity_times_mean_free_path_along_worst_axis_1e-16_ohm_m2": 31.3}, "structure": {"cell": {"a": 12.381, "b": 6.471, "c": 8.219, "beta": 127.91}, "sites": [["Ba", "4i", 0.2548, 0, 0.8131], ["Au", "4i", 0.2541, 0, 0.3686], ["Au", "8j", 0.0357, 0.2489, 0.3001], ["In", "2a", 0, 0, 0], ["Al", "2d", 0, 0.5, 0.5]], "relaxed_in": "r²SCAN", "starting_structure": "a calculated one from the Alexandria database"}, "ground_state": {"method": "r²SCAN", "program": "dft", "energy_above_hull_meV_per_atom": 74, "magnetic_order": "none"}, "notes_on_the_results": {"notes": ["The plasma frequency is 3.75 eV along b, 3.69 at 6° from c and 3.01 at 6° from the normal to the bc plane, with a root mean square of 3.50. On their own k-mesh, these sums have 0.36 states per eV and atom at the Fermi level.", "The resistivity times λ is 22.0 × 10⁻¹⁶ Ω m² along b, 22.9 at 3° from c and 31.3 at 3° from the normal to the bc plane, with a harmonic mean of 24.7.", "The remaining notes are on the crystal's structure and ground state.", "Started from a learned potential's guess instead, DFT relaxes the crystal into another form, with space group R-3m and 25.64 Å³ per atom, which is 6 meV per atom lower, and which the energy above the hull doesn't count."]}, "run_times": {"this_property": ["r²SCAN single point with band energies, 8 runs (10 atoms, 180 k-points): from 11 s (bands at 320 k-points) to 41 s (bands at 828 k-points) on 16 vCPUs, summing to 2.6 min.", "BoltzTraP2, band interpolation and Boltzmann transport, 4 runs (10 atoms, 5 bands): from 3 s (88 irreducible k-points) to 13 s (1,656 irreducible k-points) on 4 vCPUs (AMD EPYC), summing to 25 s.", "Together these used 44 vCPU-minutes."]}}